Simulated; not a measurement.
{"formula": "Ca3PbBr8", "space_group": "P6_3mc", "property": "Bader charges", "method": {"name": "r²SCAN+rVV10, with Bader's analysis of the density", "program": "our DFT code", "known_error": "In our tests on over 100 crystals, our DFT code's and VASP's mean charges of an element differed by 0.01 e in the median, and by about 0.3 e at most, in perchlorates, where our DFT code's match a calculation with all the electrons."}, "notes": ["Sites are numbered by element in the order of the structure's list, and are given only where an element's atoms differ by 0.05 e or more.", "A Bader charge is not an oxidation state: in a salt it's usually smaller, and in an alloy it also counts how the atoms share the space.", "Our own script averages the atoms' charges, and gives any maximum of the density on a bond between two like atoms of a non-metal or metalloid to those atoms.", "The values leave out spin–orbit coupling.", "The remaining notes are on the crystal's structure and ground state.", "Without spin–orbit coupling, the gap in r²SCAN+rVV10 of a halide of Tl or Pb is typically about 10% too narrow.", "With spin–orbit coupling a gap in r²SCAN+rVV10 is usually too narrow, so it needn't be nearer the real one than the gap without."], "values": {"mean_charges_e": {"Ca": 1.56, "Pb": 1.22, "Br": -0.74}, "charges_of_unlike_sites_e": {"Br1": -0.78, "Br2": -0.78, "Br3": -0.73, "Br4": -0.72}, "mean_basin_volumes_Å3": {"Ca": 13.7, "Pb": 25.2, "Br": 42.0}}, "structure": {"cell": {"a": 8.458, "c": 13.267}, "sites": [["Ca", "6c", 0.1672, 0.8328, 0], ["Pb", "2b", "1/3", "2/3", 0.265], ["Br", "2a", 0, 0, 0.1173], ["Br", "2b", "1/3", "2/3", 0.8803], ["Br", "6c", 0.1554, 0.8446, 0.3772], ["Br", "6c", 0.4945, 0.5055, 0.1226]], "relaxed_in": "r²SCAN+rVV10", "starting_structure": "a calculated one from the Alexandria database"}, "ground_state": {"method": "r²SCAN+rVV10", "program": "our DFT code", "energy_above_hull_meV_per_atom": 18, "magnetic_order": "none"}, "notes_on_the_results": {"notes": ["The basins leave out 2% of the cell, where the density is under 0.001 electrons per bohr³."]}, "run_times": {"this_property": ["Our DFT code, r²SCAN+rVV10 single point with Bader charges (24 atoms, 75 k-points): 17 s on 16 vCPUs (Intel Xeon)."]}}